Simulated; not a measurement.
{"formula": "Mg5Rh6Ga", "space_group": "Immm", "property": "orbital make-up of the electronic states", "method": {"name": "r²SCAN, with Löwdin's projections of the states", "program": "our DFT code", "known_error": "In our tests on 61 crystals, our DFT code and VASP agreed within 0.05 eV on a centre and 1 point on a share nine times in ten, but another choice of orbitals often changes a share by 10 to 60% of itself, and typically moves a centre by 0.1 eV, or by 0.3 for an early metal's d and 0.7 for a metal's p."}, "notes": ["Our DFT code projects the states on free atoms' orbitals, made orthogonal by Löwdin's method, and our own script averages over energy, so counts and shares are approximate.", "A shell's centre is the mean energy of the middle 80% of its filled states, over all its element's atoms, and its marks are the means around their 10% and 90% points. Its count includes its share of the bonds, so a formally empty shell has one too.", "Energies are from the Fermi level, and states are counted down to −12 eV, or −17 for Ga 4s and Ga 4p. A shell may have gaps between its marks, so its centre is a mean and needn't be a level. Weight in a distant band can pull a mark far out, and the centre too.", "Densities of states are of both spins, and are converged to about 5%, except beside narrow peaks and in dips. Those at the Fermi level are averaged over about 0.1 eV, so beside a steep edge they take in its tail.", "The rest of the states lies in shells that aren't named, such as most elements' outer s, or in no orbital, as between the atoms. Most metals' empty p shells aren't projected on, so their neighbours' counts and shares take in part of that weight."], "structure": {"cell": {"a": 4.34, "b": 6.151, "c": 13.014}, "sites": [["Mg", "2a", 0, 0, 0], ["Mg", "4i", 0, 0, 0.3287], ["Mg", "4j", 0.5, 0, 0.1652], ["Rh", "4h", 0, 0.2371, 0.5], ["Rh", "8l", 0, 0.2565, 0.1625], ["Ga", "2d", 0.5, 0, 0.5]], "relaxed_in": "r²SCAN", "starting_structure": "a calculated one from the Alexandria database"}, "values": {"filled_shells": {"Rh 4d": {"electrons_per_atom": 8.8, "centre_eV": -1.87, "lower_mark_eV": -3.5, "upper_mark_eV": -0.6}, "Ga 4s": {"electrons_per_atom": 1.2, "centre_eV": -6.89, "lower_mark_eV": -8.1, "upper_mark_eV": -2.5}, "Ga 4p": {"electrons_per_atom": 2.4, "centre_eV": -3.39, "lower_mark_eV": -5.2, "upper_mark_eV": -0.7}}, "states_at_the_fermi_level_per_eV_per_atom": 0.41, "mean_states_per_eV_per_atom_in_ranges_from_the_fermi_level": {"−1.5 to 0 eV": 1.38, "−0.3 to 0 eV": 0.52, "0 to 0.3 eV": 0.38, "0 to 1.5 eV": 0.23}, "shares_at_the_fermi_level_percent": {"Rh 4d": 62, "Ga 4p": 7, "Ga 4s": 1, "the rest": 29}, "states_at_the_fermi_level_per_eV_per_atom_of_its_element": {"Rh 4d": 0.51, "Ga 4s": 0.061, "Ga 4p": 0.37}}, "ground_state": {"method": "r²SCAN", "program": "our DFT code", "energy_above_hull_meV_per_atom": 0, "magnetic_order": "none"}, "notes_on_the_results": {"notes": ["Within 1.5 eV of the Fermi level the density of states, per eV and atom and averaged over about 0.1 eV, is highest (2.09) at −1.00 eV. It stays above half of that from −1.88 to −0.38 eV, which reaches beyond those 1.5 eV. Within 1.5 eV of the Fermi level it is lowest (0.13) at +1.10 eV."]}, "run_times": {"this_property": ["Our DFT code, r²SCAN single point with density of states (12 atoms, 9×9×9 k-mesh, 16×16×16 k-mesh for the density of states): 59 s on 16 vCPUs (AMD EPYC)."]}}